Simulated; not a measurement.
{"material": "amorphous Ta₆₂Nb₂₃B₈Pd₇", "nominal_atomic_percent": {"B": 8.0, "Nb": 23.0, "Pd": 7.0, "Ta": 62.0}, "how_its_cells_were_made": "The learned potential PET-MAD-S 1.6 cooled 6 melts of about 100 atoms (starting temperature 4500 K) at 120 K/ps, with its pressure corrected to DFT's, to 45% of their starting temperature, and then to 300 K in a few ps. VASP, in r²SCAN at one k-point, without spin, then relaxed each glass's atoms and volume at 0 K. So fast a quench leaves more disorder than a real glass has, and the composition may really crystallise or unmix.", "cell": "Number 3 of 6. One cell's values scatter about the glass's.", "atoms_in_the_cell": {"B": 8, "Nb": 23, "Pd": 7, "Ta": 61}, "structure": {"method": "A learned potential's quench, relaxed in r²SCAN by VASP.", "cubic_cell_side_angstrom": 11.956, "positions_angstrom": {"B": [[4.85, 2.71, 0.59], [6.02, 1.46, 1.02], [1.21, 1.37, 1.41], [4.48, 6.79, 5.26], [10.33, 1.32, 3.45], [11.09, 7.09, 3.59], [11.67, 4.21, 5.13], [2.93, 5.85, 5.2]], "Nb": [[4.28, 10.91, 4.55], [2.78, 3.4, 1.62], [5.92, 11.48, 11.11], [0.64, 11.7, 8.61], [10.69, 11.65, 10.5], [8.0, 0.48, 9.19], [4.79, 4.59, 6.17], [5.71, 3.71, 8.65], [10.69, 5.63, 10.41], [1.16, 8.08, 11.9], [8.96, 8.06, 2.88], [10.32, 3.85, 2.94], [1.07, 5.38, 3.28], [10.45, 2.47, 10.31], [8.68, 3.62, 9.04], [2.99, 7.0, 1.44], [0.56, 6.88, 5.58], [1.73, 4.77, 6.93], [8.27, 0.32, 0.24], [2.69, 7.94, 4.29], [8.63, 7.39, 9.16], [0.1, 11.49, 2.93], [2.85, 2.09, 7.98]], "Pd": [[1.38, 10.14, 4.78], [2.78, 10.01, 2.28], [3.46, 5.01, 8.93], [8.44, 5.58, 2.39], [7.33, 9.53, 1.18], [6.02, 11.4, 6.7], [0.89, 3.77, 9.46]], "Ta": [[6.36, 8.24, 10.73], [1.04, 11.0, 0.19], [10.6, 7.26, 7.47], [7.13, 5.45, 10.56], [10.08, 1.22, 7.82], [5.97, 6.95, 1.19], [7.2, 9.72, 4.37], [0.05, 3.64, 0.75], [4.65, 4.94, 11.75], [1.12, 1.61, 10.99], [3.14, 10.89, 7.27], [7.09, 3.7, 4.45], [5.92, 11.44, 2.23], [3.73, 7.18, 10.37], [4.66, 9.54, 9.03], [10.76, 1.19, 1.12], [11.14, 8.75, 10.17], [3.61, 0.68, 0.7], [6.88, 0.78, 4.51], [5.03, 8.48, 3.19], [6.78, 2.61, 11.07], [8.24, 8.01, 6.29], [5.22, 0.88, 8.68], [9.77, 5.87, 4.93], [0.98, 6.69, 8.92], [3.72, 2.68, 10.53], [9.67, 2.67, 5.32], [6.43, 4.15, 1.62], [2.01, 9.29, 9.58], [9.05, 11.39, 3.1], [6.72, 6.5, 4.5], [9.93, 10.03, 7.97], [1.78, 5.26, 11.44], [11.13, 0.04, 5.48], [7.9, 5.15, 6.93], [10.38, 9.88, 0.98], [8.09, 2.03, 2.34], [4.58, 1.64, 5.89], [8.62, 11.39, 6.11], [5.24, 8.86, 6.07], [0.63, 9.27, 7.13], [0.29, 2.44, 6.69], [5.88, 6.89, 7.96], [2.71, 0.68, 3.14], [3.08, 7.5, 7.23], [4.35, 5.42, 3.31], [7.18, 9.69, 8.29], [4.95, 2.25, 3.05], [0.4, 8.6, 2.58], [10.9, 4.57, 7.46], [0.43, 2.32, 3.57], [4.0, 9.56, 0.06], [9.17, 3.99, 0.27], [8.84, 7.3, 0.02], [1.89, 0.68, 5.65], [7.34, 2.16, 6.92], [3.12, 11.77, 10.08], [11.14, 6.37, 1.27], [10.55, 9.09, 4.9], [8.58, 9.94, 10.68], [2.73, 3.42, 4.71]]}}, "density": {"method": "The volume that VASP's r²SCAN gave after the learned potential's quench.", "known_error": "Against 31 measured amorphous metals it was 3% high on average, and its root-mean-square error in a change was 9%.", "g_per_cm3": 13.6}, "resistivity": {"method": "Calculated by the Kubo–Greenwood formula, in r²SCAN without spin, by our plane-wave PAW DFT code, at 500 eV on a shifted 3×3×3 mesh. The formula's delta function is broadened to a half-width of 0.1 eV at 1/e of its height. The conductivity is averaged over the axes. The structure is VASP's relaxed one, with no thermal motion, so the temperature enters only by the Fermi function. Spin–orbit coupling, localisation beyond the cell, and a real sample's impurities, voids and surfaces are left out.", "known_error": "It narrowly missed our bar on 93 measured amorphous metals with under 40% of Mn, Fe and Co. It was about 10% low on average, and the root-mean-square error of the logarithm was 26% (32% among films), against 53% for one constant. By a split made afterwards, the 71 that are based on transition metals give 21% against 28%, with 83% of clearly different pairs in the right order, where our bar is 85%. All ten that measure over 300 µΩ cm came out at 0.4 to 0.7 of that. Only one of the 93 held nitrogen, and none was a boride or phosphide of an early transition metal.", "at_300_k_microohm_cm": 152.0, "at_other_broadenings_microohm_cm": {"0.05 eV": 151.0, "0.2 eV": 149.0, "0.4 eV": 138.0}, "notes_on_the_results": {"cautions": ["Among the checked alloys that were calculated at 100 to 200 µΩ cm, one constant did as well as this method (22%), so a small difference from another such alloy may not be real."]}}, "density_of_states": {"method": "Our sums over the same levels, in r²SCAN without spin, by our plane-wave PAW DFT code, each broadened by exp(−x²/s²) with s = 0.15 eV, and counting both spins.", "known_error": "It wasn't checked against measurements. A measured Sommerfeld coefficient is larger than the bare one, by the electrons' coupling to vibrations and spins.", "at_the_fermi_level_per_ev_and_atom": 0.78}, "run_times": ["r²SCAN ground state and Kubo–Greenwood sums in our DFT code (99 atoms): 361 s on 16 vCPUs (AMD EPYC)."]}